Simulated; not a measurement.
{"material": "amorphous Nd₀.₆Ta₀.₄O₁.₁₆N₀.₅ on GaN", "family": "amorphous insulators on GaN and silicon carbide", "design": {"channel": "GaN", "host": "Nd", "guest": "Ta", "share": 0.4, "nitrogen": 0.3}, "what": "one cell of amorphous Nd₀.₆Ta₀.₄O₁.₁₆N₀.₅", "formula": "Nd21Ta14N17O41", "method": "Quenched from the melt with the learned potential PET-MAD, which also gave the vibrations, and relaxed with its cell in r²SCAN (our DFT code). The gap with vibrations is from one snapshot, so its difference from the gap at rest is noisy. A gap is at Γ. It passes over one filled level for every 20 anions, and up to as many empty ones that are spread over fewer than ten atoms. The optical permittivity is from r²SCAN in VASP.", "check_against_measurements": {"summary": "Barriers for holes were compared with 18 photoemission values from three groups, mostly of simple oxides on GaN. A change of insulator within one group's values was 0.63 eV off, against 1.03 eV for predicting no change, but among the metal oxides alone it was hardly better than predicting no change. Barriers for electrons failed the same check (1.6 eV off, no better than no change), and oxynitrides, the interface's own dipole and the other properties are unchecked.", "properties": {"barrier for holes": {"bar": "missed, with an error in a change of 0.63 eV, where 0.5 was allowed and predicting no change gives 1.03", "least_change_taken_as_resolved": "0.65 eV"}}, "failed": {"barrier for electrons": "an error in a change of 1.63 eV, against a bar of 0.50 and 1.60 for predicting no change"}}, "known_limit": "Against 12 measured cases on GaN and SiC, ten of this method's conduction edges were within about 0.8 eV, as often high as low. MgO's was about 3 eV too low, and that of an oxide of Al and Ti 1.5 eV too high. So a change in the barrier for electrons between insulators was no better than predicting none. Where our DFT code holds a lanthanide's 4f shell in the core, it uses pslibrary's PAW files with an added f projector. That projector was set by agreement with VASP, so a repeat in VASP isn't wholly independent.", "caveats": ["The learned potential treated Nd as La. DFT has Nd with its 4f shell in the core, so the edges leave out any 4f levels.", "By our own rule, a cell is partly crystallised if its cations' strongest Bragg peak is over half a perfect crystal's. Glassy ones have 0.15 to 0.4 of it, and some lie between.", "The hybrid's gaps of these glasses can miss those of real films by about 2 eV either way. Silica's is 9.9 eV against a measured 8.9 (Afanas'ev and Stesmans, 2000), and MgO's barriers on GaN are 2.3 eV for holes and 0.1 for electrons, against a measured 1.2 and 2.8 (Supardan and colleagues, 2019)."], "quench_ps": 13.8, "partly_crystallised": false, "density_g_cm3": 7.481, "optical_permittivity_zz": 4.854, "gap_ev": {"r2scan": 3.042, "hse06": 3.859, "dielectric_dependent_pbe0": 4.265, "dielectric_dependent_pbe0_with_vibrations": 4.336}, "cations": {"Nd": {"anions_around": 6.857, "median_bond_angstrom": 2.467}, "Ta": {"anions_around": 5.143, "median_bond_angstrom": 1.962}}, "largest_force_left_ev_angstrom": 0.035, "structure_from_learned_potential": {"lattice_angstrom": [[11.421, 0.0, 0.0], [0.0, 11.421, 0.0], [0.0, 0.0, 11.421]], "sites_fractional": [["O", 0.3217, 0.0153, 0.0313], ["N", 0.7085, 0.9982, 0.9365], ["Ta", 0.7232, 0.535, 0.0363], ["Ta", 0.1587, 0.4527, 0.1222], ["Nd", 0.0416, 0.1792, 0.6278], ["Nd", 0.228, 0.7426, 0.3151], ["Ta", 0.7858, 0.6384, 0.5654], ["N", 0.3365, 0.2243, 0.2887], ["Nd", 0.4622, 0.0888, 0.3928], ["O", 0.1384, 0.6104, 0.4462], ["O", 0.8356, 0.6078, 0.927], ["Ta", 0.9257, 0.9116, 0.6055], ["Nd", 0.0278, 0.4376, 0.4216], ["Nd", 0.1328, 0.0335, 0.9083], ["O", 0.771, 0.1439, 0.1556], ["N", 0.7911, 0.6949, 0.396], ["N", 0.6118, 0.2768, 0.3034], ["Nd", 0.0077, 0.6957, 0.0557], ["N", 0.9066, 0.7271, 0.6481], ["Ta", 0.0756, 0.6824, 0.5843], ["Nd", 0.6542, 0.3698, 0.5948], ["O", 0.4377, 0.2244, 0.8708], ["O", 0.5859, 0.5128, 0.4416], ["O", 0.7626, 0.936, 0.6702], ["O", 0.3184, 0.4393, 0.0743], ["O", 0.652, 0.7377, 0.5779], ["O", 0.4731, 0.2881, 0.5135], ["Nd", 0.5042, 0.6388, 0.7212], ["N", 0.8487, 0.9516, 0.2669], ["N", 0.0883, 0.0744, 0.2737], ["O", 0.1442, 0.2109, 0.019], ["N", 0.4813, 0.0391, 0.6721], ["O", 0.8259, 0.4824, 0.504], ["O", 0.5075, 0.8401, 0.0386], ["Ta", 0.4079, 0.9176, 0.1374], ["Nd", 0.4848, 0.9915, 0.8777], ["Nd", 0.7752, 0.1269, 0.3993], ["Nd", 0.9731, 0.4701, 0.8235], ["N", 0.4425, 0.8181, 0.5585], ["N", 0.9882, 0.9935, 0.7303], ["O", 0.8326, 0.6211, 0.1639], ["Ta", 0.8094, 0.7755, 0.252], ["O", 0.2044, 0.123, 0.7332], ["Nd", 0.3316, 0.2201, 0.0765], ["Ta", 0.5729, 0.9108, 0.6106], ["O", 0.1468, 0.2949, 0.4906], ["O", 0.1443, 0.6012, 0.1849], ["O", 0.8855, 0.3111, 0.3242], ["O", 0.1013, 0.8296, 0.9351], ["N", 0.5135, 0.0789, 0.164], ["O", 0.2942, 0.8951, 0.8234], ["Ta", 0.2199, 0.7374, 0.8506], ["Nd", 0.7998, 0.1295, 0.7843], ["O", 0.842, 0.8301, 0.0533], ["O", 0.034, 0.5206, 0.6333], ["N", 0.067, 0.8396, 0.4982], ["O", 0.1232, 0.6043, 0.9009], ["N", 0.1302, 0.3516, 0.2462], ["O", 0.4064, 0.8913, 0.3038], ["O", 0.5772, 0.8258, 0.7809], ["O", 0.6129, 0.558, 0.1645], ["Nd", 0.9738, 0.2409, 0.1361], ["O", 0.391, 0.6155, 0.2951], ["O", 0.9356, 0.0654, 0.0027], ["Nd", 0.7462, 0.4664, 0.3086], ["Ta", 0.1952, 0.1822, 0.3642], ["N", 0.9378, 0.0344, 0.4864], ["O", 0.6777, 0.3025, 0.8143], ["O", 0.3676, 0.666, 0.8805], ["O", 0.0174, 0.7966, 0.2533], ["O", 0.7717, 0.3879, 0.0748], ["Ta", 0.0027, 0.948, 0.3446], ["N", 0.5884, 0.5264, 0.9296], ["Nd", 0.4315, 0.4091, 0.3524], ["N", 0.2016, 0.7201, 0.6854], ["Ta", 0.8069, 0.994, 0.0687], ["O", 0.6546, 0.8036, 0.2258], ["O", 0.0209, 0.433, 0.0328], ["O", 0.9523, 0.2732, 0.7837], ["O", 0.2972, 0.7893, 0.1253], ["Nd", 0.5487, 0.7277, 0.3846], ["Nd", 0.3648, 0.2283, 0.6716], ["Ta", 0.5453, 0.3631, 0.8812], ["Nd", 0.7672, 0.8047, 0.8423], ["N", 0.2684, 0.0845, 0.4777], ["Nd", 0.2699, 0.9257, 0.6179], ["O", 0.7762, 0.2077, 0.5905], ["O", 0.475, 0.4184, 0.7385], ["O", 0.6279, 0.9771, 0.4644], ["O", 0.535, 0.3157, 0.0517], ["Nd", 0.4331, 0.6225, 0.0761], ["O", 0.7028, 0.5536, 0.6902], ["Ta", 0.6151, 0.2095, 0.1546]]}, "structure_after_r2scan": {"lattice_angstrom": [[11.591, -0.18, -0.166], [-0.18, 11.032, 0.076], [-0.166, 0.076, 11.214]], "sites_fractional": [["O", 0.3049, 0.0209, 0.0366], ["N", 0.7153, 0.0064, 0.9306], ["Ta", 0.7209, 0.5268, 0.0363], ["Ta", 0.1619, 0.4324, 0.1247], ["Nd", 0.0513, 0.1767, 0.6368], ["Nd", 0.2343, 0.7332, 0.307], ["Ta", 0.7781, 0.6339, 0.5657], ["N", 0.336, 0.2263, 0.2769], ["Nd", 0.4602, 0.0969, 0.3886], ["O", 0.1229, 0.6127, 0.4431], ["O", 0.8358, 0.6025, 0.9276], ["Ta", 0.9238, 0.9137, 0.609], ["Nd", 0.0265, 0.4277, 0.44], ["Nd", 0.1302, 0.0272, 0.9125], ["O", 0.7728, 0.1362, 0.1613], ["N", 0.7822, 0.6967, 0.3941], ["N", 0.6172, 0.2747, 0.3012], ["Nd", 0.0099, 0.683, 0.0639], ["N", 0.9039, 0.7232, 0.649], ["Ta", 0.0704, 0.6821, 0.5868], ["Nd", 0.6416, 0.3666, 0.588], ["O", 0.4344, 0.2197, 0.8639], ["O", 0.5956, 0.518, 0.4389], ["O", 0.7608, 0.9369, 0.6655], ["O", 0.3307, 0.4419, 0.1074], ["O", 0.6488, 0.7378, 0.5797], ["O", 0.468, 0.2918, 0.5001], ["Nd", 0.5023, 0.6396, 0.7199], ["N", 0.8552, 0.9438, 0.2669], ["N", 0.0857, 0.0878, 0.2769], ["O", 0.1552, 0.2696, 0.035], ["N", 0.4807, 0.0439, 0.6641], ["O", 0.8252, 0.4766, 0.5085], ["O", 0.5004, 0.8451, 0.0309], ["Ta", 0.4038, 0.9221, 0.1331], ["Nd", 0.4886, 0.9956, 0.8765], ["Nd", 0.7742, 0.1188, 0.3964], ["Nd", 0.9703, 0.4696, 0.8313], ["N", 0.4402, 0.8072, 0.5654], ["N", 0.9824, 0.9928, 0.7424], ["O", 0.8303, 0.6145, 0.166], ["Ta", 0.794, 0.774, 0.2442], ["O", 0.2062, 0.119, 0.7426], ["Nd", 0.3462, 0.2261, 0.0667], ["Ta", 0.5708, 0.9122, 0.6112], ["O", 0.1621, 0.297, 0.5088], ["O", 0.1539, 0.5969, 0.1749], ["O", 0.8829, 0.3079, 0.33], ["O", 0.1032, 0.8242, 0.9387], ["N", 0.5142, 0.0818, 0.1484], ["O", 0.2999, 0.8953, 0.8303], ["Ta", 0.223, 0.7318, 0.858], ["Nd", 0.797, 0.1323, 0.7697], ["O", 0.8433, 0.8256, 0.0496], ["O", 0.0351, 0.5129, 0.6403], ["N", 0.0655, 0.8464, 0.5031], ["O", 0.124, 0.5928, 0.9064], ["N", 0.1243, 0.356, 0.2689], ["O", 0.3981, 0.895, 0.3024], ["O", 0.5798, 0.8293, 0.7835], ["O", 0.6133, 0.5474, 0.1657], ["Nd", 0.9659, 0.2483, 0.151], ["O", 0.4012, 0.6187, 0.2966], ["O", 0.949, 0.0757, 0.0099], ["Nd", 0.7501, 0.4664, 0.3123], ["Ta", 0.2011, 0.1938, 0.3633], ["N", 0.9398, 0.0431, 0.4914], ["O", 0.6726, 0.297, 0.8089], ["O", 0.3667, 0.6527, 0.8781], ["O", 0.049, 0.8113, 0.2463], ["O", 0.7583, 0.3687, 0.0774], ["Ta", 0.0101, 0.9484, 0.3457], ["N", 0.5901, 0.5319, 0.9229], ["Nd", 0.4471, 0.4144, 0.3264], ["N", 0.197, 0.7205, 0.6903], ["Ta", 0.817, 0.9968, 0.0639], ["O", 0.643, 0.8038, 0.2153], ["O", 0.0043, 0.4434, 0.0524], ["O", 0.9521, 0.2716, 0.7791], ["O", 0.3017, 0.78, 0.1136], ["Nd", 0.5505, 0.7342, 0.3883], ["Nd", 0.3588, 0.2276, 0.6564], ["Ta", 0.5444, 0.3623, 0.8703], ["Nd", 0.7678, 0.8016, 0.8408], ["N", 0.2753, 0.09, 0.4817], ["Nd", 0.2771, 0.9213, 0.6208], ["O", 0.751, 0.202, 0.5801], ["O", 0.4719, 0.4176, 0.7245], ["O", 0.6192, 0.9698, 0.4541], ["O", 0.5325, 0.3217, 0.046], ["Nd", 0.4407, 0.6265, 0.0746], ["O", 0.6954, 0.5484, 0.6911], ["Ta", 0.624, 0.2152, 0.1472]]}, "run_times": ["r²SCAN and HSE06 on the channel's crystal in our DFT code (4 atoms): 11 s on 16 vCPUs (Intel Xeon).", "melt, quench and vibrations of the glass with PET-MAD, 6 runs (93 atoms): 1,713 to 1,900 s each on 4 vCPUs (AMD EPYC).", "r²SCAN relaxation of the glass in our DFT code, 6 runs (93 atoms): 199 to 787 s each on 16 vCPUs (AMD EPYC, Intel Xeon).", "levels of the glass in our DFT code, once with HSE06 and twice with dielectric-dependent PBE0, 6 runs (93 atoms): 204 to 430 s each on 16 vCPUs (AMD EPYC, Intel Xeon).", "melt and quench of the insulator on the channel with PET-MAD, 10 runs (282 atoms): 1,299 to 1,952 s each on 16 vCPUs (AMD EPYC).", "r²SCAN relaxation of the stack in our DFT code, 10 runs (372 atoms): 650 to 1,608 s each on 16 vCPUs (AMD EPYC, Intel Xeon)."]}